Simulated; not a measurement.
{"formula": "Sr3TeO4I2", "space_group": "Amm2", "property": "band gap", "method": {"name": "HSE06, without phonons or spin–orbit coupling, but for the values that name the coupling", "program": "dft", "known_error": "In our tests on crystals other than halides to which it gave 4 to 6 eV, HSE06 missed 14 measured band gaps by 0.4 eV on average, nearly always too narrow, and 28 edges of absorption by as much, either way."}, "notes": ["HSE06's band edges were sought on its k-mesh, at points where the ground state's bands lie at or near their edges, and where its own levels pointed to a narrower gap. So a place that symmetry doesn't fix is usually taken from those bands, and is only rough.", "The change that spin–orbit coupling makes to the gap is from HSE06 made self-consistent with it.", "Coordinates of k are in the reciprocal axes of the conventional cell."], "structure": {"cell": {"a": 5.8, "b": 5.813, "c": 13.831}, "sites": [["Sr", "2a", 0, 0, 0], ["Sr", "2a", 0, 0, 0.3239], ["Sr", "2b", 0.5, 0, 0.5026], ["Te", "2b", 0.5, 0, 0.8533], ["I", "2a", 0, 0, 0.6445], ["I", "2b", 0.5, 0, 0.1561], ["O", "8f", 0.2731, 0.2267, 0.9057]], "relaxed_in": "r²SCAN", "starting_structure": "a calculated one, made by putting other elements into a structure from the Materials Project or the Crystallography Open Database and relaxing it with the learned potential PET-OMat"}, "values": {"band_gap_eV": 4.25, "gap_type": "indirect", "valence_top_at": "near k = (0.5, 0.48, 0.07)", "conduction_bottom_at": "Γ", "least_direct_gap_eV": 4.59, "least_direct_gap_at": "Γ", "band_gap_with_spin_orbit_eV": 4.17, "least_direct_gap_with_spin_orbit_eV": 4.28}, "ground_state": {"method": "r²SCAN", "program": "dft", "energy_above_hull_meV_per_atom": 0, "band_gap_eV": 3.63, "band_gap_with_spin_orbit_eV": 3.58, "magnetic_order": "none"}, "run_times": {"this_property": ["HSE06 single point with band energies, 2 runs (10 atoms): 13 s (3×3×3 k-mesh, bands at 1 k-point) and 17 s (24 k-points, bands at 3 k-points) on 16 vCPUs (Intel Xeon).", "HSE06+SOC single point with band energies (10 atoms, 3×3×3 k-mesh, bands at 1 k-point): 50 s on 16 vCPUs (Intel Xeon 6975P-C).", "Together these used 21 vCPU-minutes."]}}